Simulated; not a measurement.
{"step": "Rh(cyclo[CCH2CH2CHCHCH2CH2CH])* → Rh* + cyclo[CCH2CH2CHCHCH2CH2CH]*", "covered_by": "O*, 16 in the cell, or 15.0 a nm²", "face": "Rh(211)", "about": "Part of a network of reactions for the thermal atomic layer deposition of Rh on itself. The slab was cut from the crystal at rev-vdW-DF2's lattice (a = 3.811 Å), and is 8.4 Å thick, with its lowest 50% of atoms held. It has (111) terraces three atoms wide, between (100) steps. In rev-vdW-DF2's tests of this slab with Cl, CO and an adatom, a finer k-mesh than the energies' moved an energy of adsorption by up to 0.02 eV (1.3%), a wider cell (where the site was the same) by 0.006 eV (0.4%), and more held layers by 0.03 eV (1.7%), where the percentages are of those energies' mean size. The clean slab has no moment in rev-vdW-DF2, but r²SCAN+rVV10 has a magnetic state that is 2 meV an atom lower, which isn't used.", "method": "Plane-wave PAW DFT in our DFT code. rev-vdW-DF2 made the structures and vibrations, from starts that learned potentials proposed, and r²SCAN+rVV10, optB88-vdW and RPBE are single points on those structures. optB88-vdW is close kin to rev-vdW-DF2, so their agreement shows little. RPBE has no dispersion, so it binds large fragments too weakly, to the slab and to each other. A star marks what is adsorbed. Energies are electronic, with no zero-point energy unless they say so. PET-MAD ran with D3 dispersion. The slab is Rh72, with its lowest 36 atoms held, in a cell of 1.07 nm² by 27.5 Å, with a dipole correction. Its k-mesh is 2×2 shifted for structures and 3×3 for energies, which are extrapolated from a Gaussian smearing of 0.2 eV. Each energy had a search for lower electronic states. rev-vdW-DF2's also tested for a magnet, and the other methods have spin only where it found one. In a bond or a structure the slab's atoms are marked (s) and the layer's (l), and z is from the slab's highest atom under the layer alone. Atoms count as bonded within 1.22 times the sum of their covalent radii plus 0.1 Å, and hollows of different stacking aren't told apart. Wavenumbers are with the slab held still, so by the reduced mass the stretch of a bond to one of its atoms is too low, by up to about half where that atom is much the lighter. The layer is held still too, so the stretch of a heavy atom's bond to one of its light atoms can be several times too low. The layer's copies are spectators, and whatever the equation names is added to them. Every structure has that same count, which stay whole on the slab but are arranged anew, and its energy is taken against the layer alone, as its own search arranged it, which needn't be the lowest way. What is added can squeeze the spectators into the rest of a small cell, which can cost more than on a wide face at this coverage. Only a metal atom that is added, bare or in a complex, may bond to spectators, and not if one of its ligands is their like. Any other bond to one counts as another species, and so as another step. Whether such a layer would form, or last at a process's temperature, isn't tested here. Each reactant and product is at its lowest found, in a cell of its own with the whole layer.", "the_layer_alone_in_rev-vdW-DF2": {"copies_by_their_bonds": {"O to 3 Rh": 10, "O to 2 Rh": 4, "O to 4 Rh": 2}}, "search": "The learned potential PET-MAD began 32 scans, tried tops in 160 further arrangements of the spectators, and refined the lowest. DFT tried 2 of its lowest paths, and a lower one may exist. Moves between sites, of the spectators too, are taken to be faster than the step.", "known_errors": ["Against 15 barriers of small molecules on Ru, Rh, Ir and NiAl, derived from measurements (three are those of functionals that match molecular beams, one of them RPBE), the mean absolute error was 0.41 eV (46% of the mean size) in rev-vdW-DF2, 0.50 (55%) in r²SCAN+rVV10, 0.35 (39%) in optB88-vdW and 0.16 (18%) in RPBE. On average rev-vdW-DF2 put the 7 from the gas 0.56 eV (77%) too low, the 5 splittings on the surface 0.29 eV (31%) too low and the 3 recombinations 0.28 eV (22%) too high. In rev-vdW-DF2, 29 differences between them of over 0.2 eV (0.87 on average) were 58% off, and 86% had the right sign. So rev-vdW-DF2 missed our pass mark (0.2 eV and 25%, with differences under 50% off and 85% right in sign). RPBE met it. Trends between faces are barely tested. No measured case had a halogen, a precursor or a large ligand, or was on Mo or a silicide.", "In all 26 whole reactions that were checked against tabulated enthalpies (of metal halides, carbonyls and RuO₄), all four methods put the way from the gaseous precursor to the film too far uphill, by a mean 1.6 to 1.9 eV a molecule (47% to 57% of the mean size). Their spread doesn't show this error, and how it's shared among the steps is unknown.", "That check is of clean faces. Among spectators only two values were checked, water's binding among O on Ru and CO's barrier to burning among O on Rh (with 0.44 of a layer, against the measured 0.5), and the mean absolute error was 0.18 eV (20% of the mean size) in rev-vdW-DF2, 0.33 (37%) in r²SCAN+rVV10, 0.18 (21%) in optB88-vdW and 0.27 (30%) in RPBE. These are too few for a pass.", "A lower arrangement may exist. A fragment that is no step's reactant has seldom had such a start.", "Of 161 random states and tops on covered faces, a search twice as long from another seed found one lower by over 0.1 eV for 29 (18%), by 1.12 eV at most, and only a higher one for 25. It found one for 1 of the 2 that had none.", "In 14 random cases with no spin in the narrower cells, VASP's r²SCAN+rVV10 gave the saddles' heights over their two ends within 0.008 eV of this program's on average (1.0% of their mean size), and 0.04 eV at worst."], "outcome": "On the lowest proposed path DFT couldn't converge this step's saddle, so the barrier is only an estimate, which may be too high or too low. The top is no stationary point: DFT relaxed it with its reacting coordinates held where PET-MAD's path was highest, and with springs on any other bond within the adsorbate that was about to part. ", "top_above_the_reactants_eV": {"clean": {"rev-vdW-DF2": 1.51, "r²SCAN+rVV10": 1.5, "optB88-vdW": 1.53, "RPBE": 1.93}}, "top_above_the_products_eV": {"clean": {"rev-vdW-DF2": 1.31, "r²SCAN+rVV10": 1.35, "optB88-vdW": 1.25, "RPBE": 1.49}}, "reaction_energy_eV": {"covered": {"rev-vdW-DF2": 0.54, "r²SCAN+rVV10": 0.59, "optB88-vdW": 0.4, "RPBE": 0.42, "range": "0.19 eV, 39% of their mean size (0.19 eV without RPBE)", "signs": "agree"}, "clean": {"rev-vdW-DF2": 0.2, "r²SCAN+rVV10": 0.15, "optB88-vdW": 0.28, "RPBE": 0.44}}, "in_rev-vdW-DF2": {"apart": {"Rh(cyclo[CCH2CH2CHCHCH2CH2CH])*": "Rh to 2 Rh; C to 1 Rh; Rh to a spectator's O (×2)", "Rh*": "Rh to 4 Rh; Rh to a spectator's O (×3)", "cyclo[CCH2CH2CHCHCH2CH2CH]*": "C to 2 Rh; C to 1 Rh"}, "at_the_top": {"bonds_to_the_slab_Å": {"Rh1–Rh(s)": [2.73, 2.83, 2.97], "C2–Rh(s)": [1.96]}, "own_bonds_Å": {"C2–C3": 1.35, "C3–C5": 1.5, "Rh1–C11": 2.48, "C8–C11": 1.51, "Rh1–C13": 2.35, "C11–C13": 1.39, "C13–C15": 1.51, "C2–C18": 1.5, "C15–C18": 1.57}, "bader_charge_e": 1.08, "bader_charges_e": {"Rh1": 0.78, "C2": -0.15, "C3": -0.04, "C5": 0.05, "C8": 0.04, "C11": -0.06, "C13": -0.07, "C15": 0.05, "C18": 0.05}, "work_function_eV": {"the_layer_alone": 6.7, "with_it": 4.82}, "to_the_nearest_spectators_Å": ["Rh1–O(l) 1.94", "Rh1–O(l) 1.94", "Rh1–O(l) 2.23", "H4–O(l) 2.00"]}}, "notes": ["On the clean face, the saddle's mode hardly changes the reacting Rh–C distance, so it's mainly another motion, such as a turn, a slide or an approach to the slab."], "doubts": ["Some of these results are doubtful; see the notes after them."], "notes_on_the_results": {"doubts": ["Rh(cyclo[CCH2CH2CHCHCH2CH2CH])*, with the layer, moves an atom of the slab by about 0.97 Å, so it doesn't simply lie on the face as that was cut.", "Rh*, with the layer, moves an atom of the slab by about 0.79 Å, so it doesn't simply lie on the face as that was cut.", "cyclo[CCH2CH2CHCHCH2CH2CH]*, with the layer, moves an atom of the slab by about 1.39 Å, so it doesn't simply lie on the face as that was cut.", "The top, with the layer, moves an atom of the slab by about 1.73 Å, so it doesn't simply lie on the face as that was cut."]}, "run_times": ["a search for a fragment's layers with the learned potential PET-MAD (97 atoms): 5,657 s on 16 vCPUs (AMD EPYC).", "anneals by molecular dynamics, and relaxations with a learned potential, and not DFT (88 atoms): 49 s on one shared H100.", "relaxations with a learned potential, and not DFT (88 atoms): 1 s on one shared H100.", "rev-vdW-DF2 relaxation of a slab in our DFT code, 5 runs (88 atoms): 73 to 484 s each on 16 vCPUs (AMD EPYC, Intel Xeon).", "rev-vdW-DF2 single point on a slab in our DFT code, with a search for lower electronic states, 4 runs (88 to 108 atoms): 38 to 1,147 s each on 16 vCPUs (AMD EPYC, Intel Xeon).", "a search for a fragment's poses with the learned potential PET-MAD (92 atoms): 701 s on 16 vCPUs (AMD EPYC).", "a search for a step's saddles with the learned potential PET-MAD, 2 runs (92 to 108 atoms): 2,158 to 3,869 s each on 16 vCPUs (AMD EPYC).", "a search for a fragment's poses among spectators with the learned potential PET-MAD (108 atoms): 780 s on 16 vCPUs (AMD EPYC).", "rev-vdW-DF2 search for a saddle and its ends in our DFT code, with the learned potential PET-MAD choosing the steps (108 atoms): 3,858 s on 16 vCPUs (AMD EPYC).", "r²SCAN+rVV10 single point on a slab in our DFT code, with a search for lower electronic states, 2 runs (88 to 108 atoms): 198 to 229 s each on 16 vCPUs (AMD EPYC).", "optB88-vdW single point on a slab in our DFT code, with a search for lower electronic states, 2 runs (88 to 108 atoms): 54 to 95 s each on 16 vCPUs (AMD EPYC).", "RPBE single point on a slab in our DFT code, with a search for lower electronic states, 2 runs (88 to 108 atoms): 39 to 103 s each on 16 vCPUs (AMD EPYC, Intel Xeon).", "rev-vdW-DF2 force constants of an adsorbate by finite differences in our DFT code, 4 runs (108 atoms): 472 to 1,052 s each on 16 vCPUs (AMD EPYC)."]}